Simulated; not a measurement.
{"formula": "YbCrTeO6", "space_group": "P-31c", "property": "a calculation that gave no result", "of": {"calculation": "small strains"}, "method": {"name": "small strains, for the crystal as relaxed in r²SCAN+U (U = 1 eV on Cr)", "program": "The DFT code for the ground state"}, "notes": ["The remaining notes are on the crystal's structure and ground state.", "r²SCAN binds trivalent Yb too weakly, by about 0.6 eV for each Yb atom beyond its usual error, and divalent YbCl₂ by 0.4, in our tests against measurement. It also puts Yb's filled 4f levels too high, which narrows the gap of a compound of divalent Yb or closes it.", "Beside the open 4f shell of trivalent Ce, Eu or Yb, the gap in r²SCAN+U usually opens at the 4f levels, and was 4 to 8 times too narrow in our tests on five oxides.", "r²SCAN+U can choose the wrong magnetic order, or give one to a crystal that really has none."], "caution": "The crystal's structure or ground state is in some doubt; see the notes after the results.", "structure": {"cell": {"a": 5.104, "c": 9.589}, "sites": [["Yb", "2b", 0, 0, 0], ["Cr", "2c", "1/3", "2/3", 0.25], ["Te", "2d", "2/3", "1/3", 0.25], ["O", "12i", -0.0079, 0.3554, 0.139]], "relaxed_in": "r²SCAN+U (U = 1 eV on Cr)", "starting_structure": "a calculated one from the Open Quantum Materials Database"}, "ground_state": {"method": "r²SCAN+U", "program": "dft", "energy_above_hull_meV_per_atom": 0, "magnetic_order": "antiferromagnetic", "kind_of_order_is_decided_in_this_method": false}, "notes_on_the_results": {"notes": ["A strained cell's electrons did not reach self-consistency.", "The remaining notes are on the crystal's structure and ground state.", "The magnetic order is undecided, since the states that were compared may fill their orbitals differently.", "The ground state's band edges weren't searched for again with spin–orbit coupling, so its gap with that may be too wide."]}, "run_times": {"this_calculation": ["r²SCAN+U relaxation in a fixed cell for the elastic constants, with its SCF unconverged, 21 runs (36 atoms, 225 k-points, spin-polarised): 11 min to 1.7 h each on 16 vCPUs (AMD EPYC), summing to 14 h.", "r²SCAN+U relaxation in a fixed cell for the elastic constants, 4 runs (36 atoms, 225 k-points, spin-polarised): from 26 min to 75 min (both of those: 5 steps) on 16 vCPUs, summing to 2.9 h.", "Together these used 275 vCPU-hours."]}}